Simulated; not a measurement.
{"film": "amorphous Ga–Sn–Zn oxide (Ga:Sn:Zn = 1:2:4)", "defect": "one added H", "series": "Added H atoms in amorphous Ga–Sn–Zn oxide (Ga:Sn:Zn = 1:2:4), from site to site", "method": "Plane-wave PAW DFT in our DFT code, at the one k-point (¼, ¼, ¼) and at the film's own fixed lattice. r²SCAN found the structures, with the middle of a smooth cutoff at 330 eV in the searches and then at 540 eV. HSE06, DD-PBE0 and HISS are single points at those structures, at 510 eV. DD-PBE0 has 1/ε∞ = 0.275 of exact exchange, by the film's calculated ε∞, and HISS is a double range-separated hybrid. An even number of electrons was relaxed without spin, and then tested for a lower magnetic state in r²SCAN, but in the hybrids only at saddles with a narrow gap. \"HSE06, relaxed\" is no single point, but has each structure converged again in HSE06. At each charge DFT relaxed starting structures about the site, and for a full shell that stayed there a learned potential proposed more. The lowest form at the site was taken, which needn't be the lowest in the cell. Where hops were searched, it then settled, step by step, into any lower minimum that it reaches with its electrons kept, either over less than 0.2 eV or, if that minimum is no hop away, by a way no higher than its lowest hop. Values are for the settled form unless they say otherwise. H was searched throughout one sphere, of radius 3.5 Å about an O, so its forms lie at different places. At +1 it's a hydroxyl. At −1 it was searched as H⁻ on metal, and separately as a hydroxyl beside two electrons that metals trap within 4.2 Å of the H, and a level takes the lower of those in each method unless it says otherwise. That second search mostly began by drawing two metals together as the O between them made way, or by making room for a lone pair on any Sn, Sb or Ge. It had no learned potential, hops or settling, so how fast its form arises is unknown, and charge 0 wasn't started from it. A hop moves an O or H by over 1.5 Å to another site, or changes what an H is bonded to. It keeps any trapped electrons at every minimum and saddle on its way, and in r²SCAN has a barrier back of at least 0.15 eV. Its barrier is r²SCAN's highest saddle over the start, with no zero-point energy or correction for images. Where it has several, those within 0.1 eV of that one were tested too, and some lower ones, as where its prefactor is large. Its rate adds the waiting time over any of them that lengthens the wait by a quarter or more in some method. An untested one may still be the slowest. A rate is along that one way, and counts no time in any minimum but the start. A hop's end may fall further. A single hop may be undone, so these aren't the activation energies of diffusion. Climbing-image nudged elastic bands (NEBs) ran towards the likeliest neighbouring minima. A saddle was sought at each hump, and any that converged was relaxed down both sides, until saddles, or NEBs with no hump, joined the two ends, or a few rounds had run. The lowest hops found are given, with each sort of end in turn. Rates are from harmonic transition-state theory with quantum modes and no thermal expansion, times Skodje and Truhlar's tunnelling factor for a parabolic barrier. A prefactor is one saddle's rate divided by exp(−barrier/kT), so it includes the zero-point energy, which the barrier leaves out. Every method's rate has r²SCAN's prefactor, in which any other mode within 15 cm⁻¹ of zero counts as 15. The modes are the whole cell's, at the lower cutoff. Structures and charges are r²SCAN's. A metal counts as bonded to O and to H within 2.35 and 2.2 Å for Ga, 2.6 and 2.35 Å for Sn and 2.5 and 2.25 Å for Zn. A bond to O is broken or made if it passes that by 0.15 Å on both sides. Coordinates are in Å from the O, the vacant site, the H or the middle of two H.", "film's_making": "The film is modelled by 6 cubic and periodic cells of 165 atoms, with no surface and no hydrogen of their own. They're fully oxidised (Ga at +3, Sn at +4, Zn at +2), so no cation dopes them, and they have no carriers. A learned potential cooled each from a melt, at 30 K/ps from 1,900 to 700 K, at no pressure. Its cations began mixed at random, and cells so small can't show whether they would separate. r²SCAN relaxed the cells to zero pressure, though a cube keeps a shear stress, mostly of 1 to 2 GPa, and aged them: it put a vacancy (neutral, and +2) or a proton at each O, or a hydride beside each metal atom, relaxed, undid that and relaxed again, and kept forms that were over 0.04 eV lower with no O–O or metal–metal bond. A wider search can still find lower ones. A sputtered or ALD film isn't made so, and its structure may differ.", "known_errors": "A random sample of defects was repeated, across some tens of amorphous oxides of In or Sn with various other cations. At the same structures, 55 r²SCAN barriers differed in VASP by 0.04 eV (root mean square; 5% of their mean). Against the RPA at the same structures, 227 barriers differed by 14% of their mean in r²SCAN, 8% in HSE06, 7% in DD-PBE0 and 18% in HISS (root mean squares). On average r²SCAN's were 7% lower, and HISS's 7% higher. The following tests are of the same methods in amorphous In–Ga–Zn oxides, and not in this film. At 34 sites r²SCAN's search was repeated with twice the effort and another seed. Of their 50 lowest barriers, 37 stayed within 0.05 eV. The rest moved by a median of 24%, and three several-fold, mostly as the defect began in another form. At the full cutoff and with opposite finite differences, 12 hops' r²SCAN prefactors moved by 0.08 of a decade (root mean square; 20%), but the harmonic approximation itself wasn't tested. Converged again in cells eight times as large, in r²SCAN at the lower cutoff, 61 barriers moved by 0.10 eV (root mean square; 12% of their mean), and most where the defect rearranges the film widely. Nine more had saddles whose filled level lay over r²SCAN's conduction edge or within 0.3 eV of it, and at least four of those ionised. Even with their electrons kept at the defect, the nine fell by 25% on average (17% in HSE06 at those structures), and two by over 75%. ", "lab_check": "Nothing that this method gives for defects in this film has been checked against measurements. Against six measured amorphous oxides with Sn or Mg, HSE06's gaps were on average 31% too narrow, and HISS's and DD-PBE0's 12 and 15% off (root mean squares). What follows is of the same method in oxides of In, Ga and Zn alone. We found no measurement of single hops in a film, or of H⁻'s, so only H⁺'s long-range diffusion was tested. For H⁺ in crystalline In₂O₃, HSE06's diffusivity at 450 °C was 6 times the measured one, within our bar of 30 times, but its activation energy was 44% (0.21 eV) too high, which misses our bar of 25%. In amorphous InGaZnO₄, HSE06's diffusivity (a geometric mean of eight cells) was off from four measured ones by a factor of 12 (from the logarithms' root mean square), within the bar of 30, being about 12 times too low at 100 °C and 19 times too high at 400. Its activation energy was 54% (0.44 eV) over the slope through those four, which misses the bar of 25%, and the other methods' were 46 to 68% over. The search was widened after the first comparison, in which HSE06 had a factor of 14 and 61%. The four are from one study, by way of a later paper's figure, of films rich in H whose ratio we took to be 1:1:1, and don't lie on one line: deuterium's slope up to 200 °C is 0.89 eV, and H's from 300 °C is 1.29. In crystalline ZnO, where we set no bar as measured slopes disagree, HSE06's diffusivity at 300 °C was about 85 times two measured ones, which traps may lower. Models of films' anneals and transistors' drift that were built on like calculations have missed their tests against measurements.", "cell": {"atoms": "Ga10 Sn20 Zn40 O95", "side_Å": 12.71, "film's_density_g/cm³": 5.86}, "site": "cell 4, site 130, an O that was chosen at random, apart from its cell's others", "charges": [{"charge": "+1", "start": {"hydrogen_is": "a hydroxyl", "hydrogen": [{"nearest_O_Å": 0.979, "next_O_Å": 1.71, "between_those_O_Å": 2.68, "nearest_O's_metals": "Zn at 2.02 Å (4 O), Sn at 2.07 Å (6 O)", "Bader_charge_e": 0.6}]}, "search": "38 relaxations at neighbouring places, 67 NEBs and 92 saddles", "hops": [{"hop": "the proton moves to another O", "saddles_on_the_way": 3, "H_moves_Å": [1.99], "film's_change": {"furthest_move": "Zn by 1.00 Å", "move_over_0.5_Å": "2 Zn, 1 Ga and 2 O", "bonds_broken": "1 Ga–O and 3 Zn–O", "bonds_made": "1 Ga–O and 2 Zn–O"}, "saddle": {"its_unstable_mode_moves_most": "H", "hydrogen": [{"nearest_O_Å": 1.126, "next_O_Å": 1.34, "between_those_O_Å": 2.34, "nearest_O's_metals": "Ga at 1.96 Å (4 O), Zn at 2.06 Å (4 O), Sn at 2.10 Å (6 O)", "Bader_charge_e": 0.6}], "atoms_within_3.5_Å_of_the_moving_H_xyz": "H 0.00 0.00 0.00; O 0.82 -0.76 0.16; O -0.38 1.02 -0.78; Ga 1.37 0.38 -1.34; Zn -0.40 -2.35 -0.31; Sn 1.37 -0.22 2.12; Zn -2.10 -0.05 -1.47; O 0.76 1.76 1.78; O -2.18 -1.64 -0.23; O -0.63 -0.69 2.61; Sn -0.50 2.79 0.40; O 1.17 -0.47 -2.84; O -1.95 2.02 1.60; O 2.80 1.51 -1.37", "imaginary_wavenumber_cm⁻¹": 516}, "end": {"hydrogen_is": "a hydroxyl", "hydrogen": [{"nearest_O_Å": 0.98, "next_O_Å": 1.91, "between_those_O_Å": 2.74, "nearest_O's_metals": "Ga at 1.95 Å (4 O), Zn at 2.00 Å (5 O), Zn at 2.10 Å (4 O)", "Bader_charge_e": 0.6}]}, "end_over_the_start_eV": {"r²SCAN": 0.73, "HSE06": 0.76, "DD-PBE0": 0.76, "HISS": 0.71}, "barrier_eV": {"r²SCAN": 1.33, "HSE06": 1.4, "DD-PBE0": 1.42, "HISS": 1.5, "HSE06, relaxed": 1.4}, "barrier's_range_across_methods": {"eV": 0.16, "percent_of_their_mean": 12}, "zero-point_change_eV": -0.12, "rates": {"100 °C": {"prefactor_THz": 220.0, "log10_of_the_rate_per_second": {"r²SCAN": -3.7, "HSE06": -4.5, "DD-PBE0": -4.8, "HISS": -5.9, "HSE06, relaxed": -4.6}, "range_in_decades": 2.2, "H's_rate_over_D's": 2.7}, "250 °C": {"prefactor_THz": 96.0, "log10_of_the_rate_per_second": {"r²SCAN": 1.1, "HSE06": 0.5, "DD-PBE0": 0.3, "HISS": -0.5, "HSE06, relaxed": 0.5}, "range_in_decades": 1.6, "H's_rate_over_D's": 2.1}, "400 °C": {"prefactor_THz": 61.0, "log10_of_the_rate_per_second": {"r²SCAN": 3.8, "HSE06": 3.3, "DD-PBE0": 3.1, "HISS": 2.6, "HSE06, relaxed": 3.3}, "range_in_decades": 1.2, "H's_rate_over_D's": 1.8}}, "notes": ["At the end, relaxing in HSE06 led to another structure, with a move of 0.6 Å, so that has no value."]}, {"hop": "the proton moves to another O", "saddles_on_the_way": 5, "H_moves_Å": [2.48], "film's_change": {"furthest_move": "Ga by 1.07 Å", "move_over_0.5_Å": "1 Ga and 1 Zn", "bonds_broken": "1 Ga–O and 1 Zn–O", "bonds_made": "1 Ga–O and 1 Zn–O"}, "saddle": {"its_unstable_mode_moves_most": "H", "hydrogen": [{"nearest_O_Å": 0.977, "next_O_Å": 2.03, "between_those_O_Å": 2.62, "nearest_O's_metals": "Ga at 1.83 Å (5 O), Ga at 1.89 Å (4 O), Zn at 2.30 Å (5 O)", "Bader_charge_e": 0.59}], "atoms_within_3.5_Å_of_the_moving_H_xyz": "H 0.00 0.00 0.00; O 0.91 -0.10 -0.34; O -0.30 1.38 1.46; O -1.92 -0.30 -0.85; Zn -0.52 0.65 -1.97; Ga 1.79 0.44 1.17; Zn -2.02 0.47 0.96; Ga 1.02 -1.87 -0.98; O 0.12 -2.67 0.39; Zn -0.38 -1.77 2.04; O 0.09 -1.29 -2.43; O 1.25 -0.73 2.45; O 0.40 2.36 -1.66; O -2.22 -1.23 2.06", "imaginary_wavenumber_cm⁻¹": 127}, "end": {"hydrogen_is": "a hydroxyl", "hydrogen": [{"nearest_O_Å": 1.008, "next_O_Å": 1.67, "between_those_O_Å": 2.61, "nearest_O's_metals": "Ga at 1.84 Å (4 O), Ga at 1.89 Å (4 O), Zn at 2.21 Å (5 O)", "Bader_charge_e": 0.6}]}, "end_over_the_start_eV": {"r²SCAN": 0.85, "HSE06": 0.91, "DD-PBE0": 0.93, "HISS": 1.0, "HSE06, relaxed": 0.91}, "barrier_eV": {"r²SCAN": 1.36, "HSE06": 1.5, "DD-PBE0": 1.54, "HISS": 1.74, "HSE06, relaxed": 1.51}, "barrier's_range_across_methods": {"eV": 0.37, "percent_of_their_mean": 24}, "zero-point_change_eV": -0.08, "rates": {"100 °C": {"prefactor_THz": 37.0, "log10_of_the_rate_per_second": {"r²SCAN": -4.8, "HSE06": -6.8, "DD-PBE0": -7.2, "HISS": -9.9, "HSE06, relaxed": -6.8}, "range_in_decades": 5.1, "H's_rate_over_D's": 1.1}, "250 °C": {"prefactor_THz": 27.0, "log10_of_the_rate_per_second": {"r²SCAN": 0.3, "HSE06": -1.1, "DD-PBE0": -1.4, "HISS": -3.3, "HSE06, relaxed": -1.1}, "range_in_decades": 3.6, "H's_rate_over_D's": 1.0}, "400 °C": {"prefactor_THz": 23.0, "log10_of_the_rate_per_second": {"r²SCAN": 3.2, "HSE06": 2.1, "DD-PBE0": 1.8, "HISS": 0.4, "HSE06, relaxed": 2.1}, "range_in_decades": 2.8, "H's_rate_over_D's": 1.0}}}, {"hop": "the proton moves to another O", "saddles_on_the_way": 4, "H_moves_Å": [3.66], "film's_change": {"furthest_move": "Zn by 1.15 Å", "move_over_0.5_Å": "3 Zn, 1 Ga and 1 O", "bonds_broken": "1 Ga–O and 3 Zn–O", "bonds_made": "1 Ga–O and 3 Zn–O"}, "saddle": {"its_unstable_mode_moves_most": "H", "hydrogen": [{"nearest_O_Å": 1.209, "next_O_Å": 1.25, "between_those_O_Å": 2.36, "nearest_O's_metals": "Ga at 1.86 Å (4 O), Sn at 2.07 Å (6 O)", "Bader_charge_e": 0.59}], "atoms_within_3.5_Å_of_the_moving_H_xyz": "H 0.00 0.00 0.00; O -0.76 -0.91 -0.23; O 0.40 0.84 0.84; Sn -1.58 0.13 1.36; O 1.86 -1.21 -0.59; Zn 1.83 -0.46 1.39; O -0.23 1.78 -1.59; Ga 0.39 -2.37 -0.38; Zn 1.01 -0.22 -2.26; Zn 0.42 2.65 0.26; O -0.34 -0.95 2.63; O -2.86 0.70 -0.31; Ga -2.04 1.64 -1.74; O -1.80 1.89 2.24; O -0.37 -0.87 -3.36", "imaginary_wavenumber_cm⁻¹": 1117}, "end": {"hydrogen_is": "a hydroxyl", "hydrogen": [{"nearest_O_Å": 1.027, "next_O_Å": 1.49, "between_those_O_Å": 2.45, "nearest_O's_metals": "Zn at 1.97 Å (4 O), Sn at 2.15 Å (6 O), Zn at 2.15 Å (5 O)", "Bader_charge_e": 0.63}]}, "end_over_the_start_eV": {"r²SCAN": 0.12, "HSE06": 0.18, "DD-PBE0": 0.2, "HISS": 0.27, "HSE06, relaxed": 0.16}, "barrier_eV": {"r²SCAN": 1.37, "HSE06": 1.4, "DD-PBE0": 1.41, "HISS": 1.43, "HSE06, relaxed": 1.4}, "barrier's_range_across_methods": {"eV": 0.06, "percent_of_their_mean": 4}, "zero-point_change_eV": -0.1, "other_saddles_that_slow_it": [{"over_r²SCAN's_highest_eV": {"r²SCAN": -0.04, "HSE06": 0.0, "DD-PBE0": 0.01, "HISS": 0.07}, "imaginary_wavenumber_cm⁻¹": 516, "zero-point_change_eV": -0.12, "prefactor_THz": {"100 °C": 220.0, "250 °C": 96.0, "400 °C": 61.0}}], "rates": {"100 °C": {"prefactor_THz": 250.0, "log10_of_the_rate_per_second": {"r²SCAN": -4.3, "HSE06": -4.8, "DD-PBE0": -5.1, "HISS": -5.9, "HSE06, relaxed": -4.9}, "range_in_decades": 1.6, "H's_rate_over_D's": 4.8}, "250 °C": {"prefactor_THz": 66.0, "log10_of_the_rate_per_second": {"r²SCAN": 0.5, "HSE06": 0.1, "DD-PBE0": -0.1, "HISS": -0.6, "HSE06, relaxed": 0.1}, "range_in_decades": 1.1, "H's_rate_over_D's": 2.9}, "400 °C": {"prefactor_THz": 36.0, "log10_of_the_rate_per_second": {"r²SCAN": 3.2, "HSE06": 2.9, "DD-PBE0": 2.7, "HISS": 2.4, "HSE06, relaxed": 2.9}, "range_in_decades": 0.8, "H's_rate_over_D's": 2.3}}, "notes": ["Its rates, and H's over D's (in r²SCAN), count the other saddle given too, while the barrier and the prefactor beside them are those of r²SCAN's highest alone. A height over it is from single points at both saddles, as the search left them, with spin tested only at a narrow gap. Relaxed HSE06 takes HSE06's."]}]}, {"charge": "−1", "start": {"hydrogen_is": "H on metal", "hydrogen": [{"nearest_O_Å": 2.419, "its_metals": "Zn at 1.71 Å (4 O), Zn at 1.90 Å (5 O)", "Bader_charge_e": -0.48}]}, "search": "22 relaxations at neighbouring places, 22 NEBs and 27 saddles", "ionising": "It can give electrons to the conduction band, as it becomes a hydroxyl. In r²SCAN the lowest such way found has its top 1.33 eV over the start. That is only an upper bound, and has no rate, since the band lies well over its true edge at this k-point.", "hops": [{"hop": "H moves among the metals", "saddles_on_the_way": 2, "H_moves_Å": [2.68], "film's_change": {"furthest_move": "O by 1.55 Å", "move_over_0.5_Å": "1 O and 2 Zn", "bonds_broken": "1 Ga–O, 1 Sn–O and 4 Zn–O", "bonds_made": "1 Ga–O and 3 Zn–O"}, "saddle": {"its_unstable_mode_moves_most": "O", "hydrogen": [{"nearest_O_Å": 2.379, "its_metals": "Ga at 1.66 Å (4 O), Zn at 1.75 Å (3 O)", "Bader_charge_e": -0.46}], "moving_O's_metals": "Zn at 1.88 Å (4 O), Sn at 1.93 Å (5 O)", "atoms_within_3.5_Å_of_the_moving_O_xyz": "O 0.00 0.00 0.00; Zn -1.66 0.22 0.85; Sn 1.86 -0.52 -0.10; H 0.25 -2.42 0.42; Ga -0.87 -2.21 -0.79; O -1.08 -1.06 -2.27; O 1.94 -0.58 2.02; Zn 1.25 2.31 -1.19; O -2.31 1.77 -0.15; O -2.16 -1.83 0.73; O 1.62 -1.27 -2.07; O 0.11 1.62 -2.62; O 2.84 1.08 -0.72; Zn 0.89 -2.28 2.04; O 0.58 3.16 0.38; Zn -1.68 2.10 -1.99; Sn 0.36 -0.25 -3.44", "imaginary_wavenumber_cm⁻¹": 132}, "end": {"hydrogen_is": "H on metal", "hydrogen": [{"nearest_O_Å": 2.454, "its_metals": "Ga at 1.72 Å (4 O), Zn at 1.86 Å (3 O), Sn at 2.16 Å (5 O)", "Bader_charge_e": -0.49}]}, "end_over_the_start_eV": {"r²SCAN": 0.27, "HSE06": 0.28, "DD-PBE0": 0.28, "HISS": 0.22, "HSE06, relaxed": 0.29}, "barrier_eV": {"r²SCAN": 0.46, "HSE06": 0.52, "DD-PBE0": 0.54, "HISS": 0.55, "HSE06, relaxed": 0.52}, "barrier's_range_across_methods": {"eV": 0.08, "percent_of_their_mean": 16}, "zero-point_change_eV": -0.02, "rates": {"100 °C": {"prefactor_THz": 120.0, "log10_of_the_rate_per_second": {"r²SCAN": 7.8, "HSE06": 7.0, "DD-PBE0": 6.9, "HISS": 6.7, "HSE06, relaxed": 7.0}, "range_in_decades": 1.1, "H's_rate_over_D's": 0.9}, "250 °C": {"prefactor_THz": 130.0, "log10_of_the_rate_per_second": {"r²SCAN": 9.6, "HSE06": 9.1, "DD-PBE0": 9.0, "HISS": 8.8, "HSE06, relaxed": 9.1}, "range_in_decades": 0.8, "H's_rate_over_D's": 0.9}, "400 °C": {"prefactor_THz": 140.0, "log10_of_the_rate_per_second": {"r²SCAN": 10.7, "HSE06": 10.2, "DD-PBE0": 10.1, "HISS": 10.0, "HSE06, relaxed": 10.2}, "range_in_decades": 0.6, "H's_rate_over_D's": 0.9}}}, {"hop": "H moves among the metals", "saddles_on_the_way": 1, "H_moves_Å": [2.53], "film's_change": {"furthest_move": "Zn by 1.53 Å", "move_over_0.5_Å": "3 Zn and 3 O", "bonds_broken": "2 Sn–O and 3 Zn–O", "bonds_made": "3 Zn–O"}, "saddle": {"its_unstable_mode_moves_most": "H", "hydrogen": [{"nearest_O_Å": 2.435, "its_metals": "Zn at 1.58 Å (3 O)", "Bader_charge_e": -0.39}], "atoms_within_3.5_Å_of_the_moving_H_xyz": "H 0.00 0.00 0.00; Zn -0.13 -0.93 1.27; O 0.46 -0.88 -2.23; O -1.93 1.20 1.00; O 1.09 0.22 2.45; Sn -0.77 -2.24 -1.36; O -0.32 -2.70 0.53; Zn 0.12 1.99 1.97; O -0.34 2.12 -1.89; O 2.80 -1.11 0.20; Ga -0.14 0.68 -2.96; O -2.53 -1.08 -1.52; O 0.10 3.22 0.34; Zn -3.35 0.28 -0.31; Ga 3.09 -0.26 -1.36; Sn -1.79 2.86 -0.36; O 2.58 1.55 -1.65; Ga 1.34 2.94 -1.24; O -1.05 -1.13 3.14", "imaginary_wavenumber_cm⁻¹": 124}, "end": {"hydrogen_is": "H on metal", "hydrogen": [{"nearest_O_Å": 2.355, "its_metals": "Zn at 1.71 Å (3 O), Sn at 1.90 Å (5 O)", "Bader_charge_e": -0.43}]}, "end_over_the_start_eV": {"r²SCAN": 0.41, "HSE06": 0.41, "DD-PBE0": 0.39, "HISS": 0.28, "HSE06, relaxed": 0.41}, "barrier_eV": {"r²SCAN": 0.67, "HSE06": 0.67, "DD-PBE0": 0.66, "HISS": 0.57, "HSE06, relaxed": 0.68}, "barrier's_range_across_methods": {"eV": 0.11, "percent_of_their_mean": 16}, "zero-point_change_eV": 0.01, "rates": {"100 °C": {"prefactor_THz": 2.4, "log10_of_the_rate_per_second": {"r²SCAN": 3.3, "HSE06": 3.3, "DD-PBE0": 3.4, "HISS": 4.6, "HSE06, relaxed": 3.2}, "range_in_decades": 1.4, "H's_rate_over_D's": 1.1}, "250 °C": {"prefactor_THz": 2.7, "log10_of_the_rate_per_second": {"r²SCAN": 6.0, "HSE06": 5.9, "DD-PBE0": 6.0, "HISS": 6.9, "HSE06, relaxed": 5.9}, "range_in_decades": 1.0, "H's_rate_over_D's": 1.1}, "400 °C": {"prefactor_THz": 2.9, "log10_of_the_rate_per_second": {"r²SCAN": 7.4, "HSE06": 7.4, "DD-PBE0": 7.5, "HISS": 8.2, "HSE06, relaxed": 7.4}, "range_in_decades": 0.8, "H's_rate_over_D's": 1.1}}}]}], "note_on_the_runs": "A run of rough relaxations has up to four, with the time of all and the steps of the longest.", "run_times": ["rough r²SCAN relaxations of a search, in our DFT code, 17 runs (166 atoms): 169 to 1,381 s each on 4 vCPUs (AMD EPYC, Intel Xeon).", "rough r²SCAN bands, with their saddles and descents, in our DFT code, 89 runs (166 atoms): 160 to 9,818 s each on 4 vCPUs (AMD EPYC, Intel Xeon).", "r²SCAN saddle search and single point, in our DFT code, 6 runs (166 atoms): 171 to 732 s each on 8 vCPUs (AMD EPYC, Intel Xeon).", "single points in HSE06, DD-PBE0, HISS, with the search for lower states, in our DFT code, 10 runs (166 atoms): 38 to 58 s each on one H100.", "HSE06 saddle search and single point, in our DFT code, 5 runs (166 atoms): 25 to 37 s each on one H100.", "r²SCAN relaxation and single point, in our DFT code, 5 runs (166 atoms): 144 to 612 s each on 8 vCPUs (AMD EPYC, Intel Xeon).", "HSE06 relaxation and single point, in our DFT code, 5 runs (166 atoms): 24 to 30 s each on one H100.", "the whole cell's rough r²SCAN force constants, by finite differences, in our DFT code, 8 runs (166 atoms): 175 to 233 s each on one H100.", "single points in r²SCAN, HSE06, DD-PBE0, HISS, with the search for lower states, in our DFT code, 4 runs (166 atoms): 42 to 50 s each on one H100."]}